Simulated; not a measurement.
{"formula": "TbH3", "space_group": "P-3c1", "property": "electronic permittivity and Born charges", "method": {"name": "HSE06 perturbation theory, with the ions held, on the structure from r²SCAN", "program": "our DFT code", "known_error": "In our tests of HSE06 on 19 crystals without moments, the electronic permittivity was typically 2% from the measured one, and at worst 35% too low, but no tested crystal had 4f in the core."}, "notes": ["HSE06, or a U, can also open a gap in a crystal that is really a metal, and an insulator's response then doesn't apply to it.", "The structure's stability wasn't tested in HSE06.", "The remaining notes are on the crystal's structure and ground state.", "Tb is calculated as trivalent, with its 4f electrons held in the core, so their moment and levels are left out. Its PAW file is pslibrary's, regenerated with an added f projector that was set by agreement with VASP."], "caution": "Some of these results are doubtful; see the notes after them.", "structure": {"cell": {"a": 6.362, "c": 6.635}, "sites": [["Tb", "6f", 0.3372, 0, 0.25], ["H", "2a", 0, 0, 0.25], ["H", "4d", "1/3", "2/3", 0.1869], ["H", "12g", 0.0309, 0.352, 0.9087]], "relaxed_in": "r²SCAN", "starting_structure": "a calculated one from the Materials Project"}, "values": {"electronic_permittivity": null, "refractive_index": null, "principal_refractive_indices": null, "birefringence": null, "reflectance_below_the_gap": null, "electronic_polarisability_Å3_per_formula_unit": null, "electronic_permittivity_tensor": null, "born_charges_e": null}, "ground_state": {"method": "r²SCAN", "program": "our DFT code", "energy_above_hull_meV_per_atom": 0, "magnetic_order_without_4f_moments": "none"}, "notes_on_the_results": {"notes": ["The numbers that follow are only as calculated, and are too unsure to count as results. In HSE06 the least direct gap is under our limit of 0.3 eV, below which the response to a field may not be converged.", "Electronic permittivity ε∞, with the ions held: 6.73 in the plane of a and b and 6.34 along c, with a mean of 6.60. Well below the gap and above the vibrations, the mean gives a refractive index of 2.569, and the birefringence is 0.075, with the lower index for a field along c.", "Born charges in e, as means over directions: Tb +3.35 (principal values +3.00, +3.47 and +3.58), H1 −1.05 (principal values −1.33, −1.33 and −0.47), H2 −1.05 (principal values −1.32, −1.32 and −0.50), H3 −1.15 (principal values −1.29, −1.19 and −0.98).", "The crystal has no gap in r²SCAN, and a separate run found one of 0.27 eV in HSE06.", "Where the gap without exact exchange is narrow or closed, as it is here, HSE06's electronic permittivity can be far off.", "The remaining notes are on the crystal's structure and ground state.", "The ground state's bands, in r²SCAN, touch or overlap only slightly, and that functional can close a real gap."]}, "run_times": {"this_property": ["Our DFT code, HSE06 single point (24 atoms, 48 k-points): 53 s on 16 vCPUs (AMD EPYC).", "Our DFT code, HSE06 DFPT permittivity and Born charges with their ground state (24 atoms, 48 k-points, 896-point k-mesh for the field's response in a reduced basis, 1,280-point k-mesh for the sum of the electric susceptibility, 2×2×2 k-mesh for the exact exchange in that response): 15 min on 32 vCPUs (Intel Xeon).", "Together these used 8.1 vCPU-hours."]}}